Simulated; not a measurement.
{"material": "amorphous Ge₂₆Te₆₇Se₇", "family": "infrared chalcogenide glasses", "design": {"base": "Te", "second": "Ge", "second_percent": 26, "third": "Se", "third_percent": 7, "fourth": null, "fourth_percent": 0}, "nominal_atomic_percent": {"Ge": 26.0, "Se": 7.0, "Te": 67.0}, "method": "One cell of this glass, which learned potentials quenched from the melt and DFT then relaxed. One cell's values scatter about the glass's. The melts were cooled under a load, which was chosen to bring six trial glasses near their measured densities. So fast a quench leaves more disorder than a real glass has, and the composition may really crystallise or unmix. VASP then calculated the cells in r²SCAN+rVV10 at one k-point, without spin. A learned potential proposes how the ions follow a strain or a field, and directions in which it slides are pinned. That can leave one cell's modulus a fifth too high. The moduli are Voigt's averages, an upper bound. Neighbours are counted within 0.4 Å of the sum of their covalent radii but not across four-membered rings, and their means are over the atoms. The mean bond length averages each kind of bond's median. The formation energy is from the elements' crystals and molecules, with no correction. The electrons' responses are plain r²SCAN's. The spectrum is of independent electrons on a finer mesh, with the empty bands raised by HSE06's shift. Tauc's line is fitted where α is 100,000 to 400,000 per cm. The index is at 1550 nm, from that spectrum alone. The index leaves out the defects' absorption, below the Tauc gap or under 0.25 eV in r²SCAN. A nearly gapless cell's index can be a fifth from the others'.", "check_against_measurements": {"summary": "Against measurements on chalcogenide films and glasses, this method's mean error, and its root-mean-square error in a change, were: density 3% low and 4% (32 cases, and 1 with no value); Young's modulus 14% low and 20% (32 cases); index 7% high and 11% (18 cases); dielectric constant κ 4% high and 24% (8 cases, and 2 with no value); Tauc gap 22% low and 29% (27 cases). Over amorphous materials of all sorts, they were 1% high and 2% for 50 bond lengths, and 1% high and 13% for 53 coordination numbers. Between like materials the Tauc gap did no better than predicting no change. There were too few cases to judge dielectric constant κ. No formation energy or thermal conductivity was compared.", "properties": {"density": {"bar": "met", "least_change_taken_as_resolved": "10%"}, "Young's modulus": {"bar": "missed, with an error in a change of 20%, against a bar of 13% and 44% for predicting no change", "least_change_taken_as_resolved": "22%"}, "refractive index": {"bar": "missed, with an error in a change of 11%, against a bar of 3.5% and 22% for predicting no change", "least_change_taken_as_resolved": "13%"}, "mean bond length": {"bar": "missed, with an error in a change of 2.7% among films, against a bar of 2% and 22% for predicting no change", "least_change_taken_as_resolved": "4%"}, "mean coordination number": {"bar": "missed, with an error in a change of 13% (15% among films), against a bar of 10% and 69% for predicting no change", "least_change_taken_as_resolved": "17%"}}, "failed": {"Tauc gap, between like materials": "an error in a change of 29%, against a bar of 9% and 24% for predicting no change"}}, "atoms_in_the_cell": {"Ge": 26, "Se": 7, "Te": 67}, "density_g_per_cm3": 5.398, "youngs_modulus_gpa": 21.555, "mean_coordination": 2.64, "mean_bond_length_angstrom": 2.654, "formation_energy_ev_per_atom": 0.031, "bulk_modulus_gpa": 16.846, "shear_modulus_gpa": 8.376, "failures": [], "structure_from_the_learned_potential": {"cubic_cell_side_angstrom": 14.911, "positions_angstrom": {"Ge": [[10.6, 2.898, 9.144], [3.234, 12.675, 14.494], [10.864, 14.01, 14.054], [11.336, 12.48, 6.752], [10.823, 6.965, 2.715], [8.817, 9.969, 4.419], [11.793, 10.095, 0.107], [2.668, 1.064, 8.597], [14.301, 2.483, 8.429], [12.442, 0.151, 2.328], [13.53, 11.803, 11.555], [14.878, 8.447, 6.568], [5.936, 2.849, 8.906], [7.131, 5.161, 2.009], [0.965, 9.977, 13.814], [8.546, 1.217, 1.815], [4.75, 0.274, 11.469], [11.733, 9.132, 8.188], [0.162, 14.294, 4.006], [5.085, 3.952, 12.416], [7.643, 4.06, 7.542], [5.568, 9.139, 11.214], [7.305, 6.393, 4.28], [12.746, 9.294, 11.616], [4.43, 1.195, 0.718], [2.603, 2.884, 10.259]], "Se": [[9.208, 4.847, 9.156], [12.534, 8.362, 6.098], [3.111, 2.123, 12.458], [2.478, 11.384, 12.622], [9.48, 7.655, 4.788], [4.17, 4.423, 9.318], [13.471, 12.955, 2.836]], "Te": [[9.107, 3.549, 2.85], [6.441, 6.257, 6.79], [5.414, 14.008, 13.889], [0.888, 9.766, 8.638], [12.301, 14.807, 6.335], [6.156, 0.763, 2.815], [12.336, 3.764, 7.394], [1.482, 14.349, 0.499], [8.694, 0.657, 14.178], [13.877, 11.623, 14.372], [9.02, 0.939, 8.326], [0.159, 13.436, 6.433], [0.767, 9.693, 4.399], [7.864, 9.903, 1.975], [14.881, 8.017, 12.486], [7.07, 6.168, 13.007], [6.855, 13.006, 4.987], [12.74, 0.744, 14.733], [0.587, 5.92, 6.71], [9.175, 9.675, 8.09], [7.605, 7.58, 10.667], [10.065, 14.777, 3.403], [1.294, 2.185, 6.689], [6.885, 2.219, 11.276], [12.278, 7.338, 9.911], [14.13, 1.763, 3.474], [6.521, 12.953, 10.249], [2.04, 13.777, 9.893], [12.165, 4.833, 3.564], [11.502, 2.312, 11.534], [3.195, 8.148, 8.607], [8.733, 2.34, 5.833], [3.497, 7.614, 11.472], [0.307, 4.049, 10.302], [13.283, 0.227, 9.378], [3.01, 12.919, 6.144], [11.195, 13.142, 11.615], [11.015, 11.37, 4.413], [6.67, 10.453, 5.882], [3.285, 10.261, 5.285], [14.81, 5.705, 3.962], [12.995, 11.386, 8.532], [2.548, 13.837, 3.153], [14.594, 4.03, 13.798], [4.053, 10.987, 1.452], [12.724, 8.676, 2.084], [6.124, 3.171, 14.813], [6.809, 12.635, 2.188], [5.446, 8.042, 3.183], [4.903, 10.702, 9.233], [2.183, 8.938, 0.937], [8.172, 11.6, 11.985], [6.216, 10.274, 13.453], [10.664, 8.73, 13.149], [10.222, 12.062, 0.788], [9.214, 12.481, 8.233], [2.885, 2.85, 2.788], [4.78, 7.372, 14.219], [0.198, 0.055, 11.563], [5.053, 0.746, 7.622], [9.056, 6.697, 0.788], [12.5, 5.862, 13.459], [3.313, 4.752, 0.742], [4.438, 4.161, 4.716], [0.657, 5.741, 0.814], [3.303, 6.656, 4.486], [10.32, 4.128, 13.259]]}}, "structure_relaxed_by_dft": {"cubic_cell_side_angstrom": 15.009, "positions_angstrom": {"Ge": [[10.788, 3.053, 9.125], [3.39, 12.673, 14.585], [10.976, 14.218, 14.097], [11.285, 12.546, 6.783], [10.999, 7.156, 2.786], [8.884, 9.992, 4.317], [11.846, 10.387, 0.137], [2.741, 1.122, 8.665], [14.452, 2.587, 8.518], [12.593, 0.225, 2.398], [13.671, 11.933, 11.599], [14.784, 8.471, 6.69], [6.1, 2.883, 9.012], [7.312, 5.167, 2.052], [0.97, 10.038, 13.963], [8.725, 1.233, 1.827], [4.804, 0.26, 11.487], [11.599, 9.161, 8.305], [0.24, 14.308, 4.051], [5.197, 3.926, 12.512], [7.747, 4.151, 7.616], [5.419, 8.938, 11.312], [7.409, 6.419, 4.319], [12.79, 9.461, 11.769], [4.474, 1.018, 0.858], [2.69, 2.944, 10.331]], "Se": [[9.371, 4.974, 9.182], [12.434, 8.103, 6.33], [3.19, 2.156, 12.527], [2.498, 11.42, 12.726], [9.555, 7.699, 4.863], [4.342, 4.456, 9.471], [13.607, 13.096, 2.787]], "Te": [[9.434, 3.623, 2.564], [6.468, 6.286, 6.816], [5.521, 14.097, 13.907], [0.671, 9.635, 8.859], [12.424, 14.815, 6.304], [6.364, 0.899, 2.91], [12.536, 3.89, 7.388], [1.598, 14.231, 0.583], [8.742, 0.67, 14.248], [14.002, 11.778, 14.38], [9.242, 1.086, 8.232], [0.096, 13.512, 6.51], [0.523, 9.813, 4.562], [8.139, 9.799, 1.751], [14.843, 8.053, 12.691], [7.219, 6.114, 13.124], [6.66, 13.161, 4.546], [12.811, 0.891, 14.893], [0.74, 6.041, 6.621], [9.047, 9.792, 7.94], [7.361, 7.323, 10.606], [10.237, 0.033, 3.586], [1.325, 2.182, 6.766], [7.008, 2.147, 11.373], [12.145, 7.466, 10.183], [14.37, 1.741, 3.541], [6.328, 12.788, 10.14], [2.037, 13.934, 9.948], [12.375, 4.992, 3.439], [11.683, 2.461, 11.519], [2.907, 7.937, 8.918], [8.887, 2.533, 5.856], [3.404, 7.383, 11.896], [0.46, 4.252, 10.271], [13.381, 0.394, 9.592], [2.985, 12.849, 6.266], [11.304, 13.248, 11.694], [11.082, 11.383, 4.439], [6.652, 10.528, 5.595], [3.054, 10.142, 5.468], [0.024, 5.777, 3.861], [12.959, 11.37, 8.525], [2.627, 13.685, 3.291], [14.422, 4.146, 14.336], [4.346, 10.996, 1.409], [12.868, 8.839, 1.995], [5.983, 3.165, 0.018], [6.928, 12.515, 1.88], [5.586, 7.989, 3.09], [4.676, 10.415, 9.287], [1.995, 9.226, 1.157], [8.141, 11.487, 11.815], [6.279, 10.233, 13.409], [10.638, 9.1, 13.267], [10.466, 12.454, 0.936], [9.077, 12.573, 8.19], [2.838, 2.879, 2.806], [4.912, 7.231, 14.413], [0.293, 0.269, 11.631], [5.132, 0.799, 7.718], [9.139, 6.929, 0.951], [12.351, 5.94, 13.792], [3.395, 4.698, 0.693], [4.437, 4.171, 4.715], [0.715, 6.127, 0.716], [3.424, 6.738, 4.439], [10.279, 4.163, 13.262]]}}, "run_times": ["melt and quench on a learned NEP in LAMMPS, and an anneal on PET-MAD-S 1.6, 6 runs (100 atoms): 643 to 1,117 s each on 4 vCPUs (AMD EPYC, Intel Xeon).", "r²SCAN+rVV10 relaxation in VASP, 6 runs (100 atoms): 494 to 1,484 s each on 16 vCPUs (AMD EPYC, Intel Xeon).", "r²SCAN response to a field in VASP, 3 runs (100 atoms): 1,727 to 3,842 s each on 16 vCPUs (Intel Xeon).", "r²SCAN+rVV10 elastic constants in VASP, 6 runs (100 atoms): 860 to 1,479 s each on 16 vCPUs (AMD EPYC, Intel Xeon).", "HSE06 levels in VASP, 4 runs (100 atoms): 241 to 479 s each on 16 vCPUs (AMD EPYC).", "r²SCAN optical spectrum in VASP, 4 runs (100 atoms): 521 to 774 s each on 16 vCPUs (AMD EPYC).", "r²SCAN response to a field in VASP, with no result: 124 s on 16 vCPUs (AMD EPYC).", "r²SCAN+rVV10 force constants in VASP, 2 runs (100 atoms): 530 to 587 s each on 16 vCPUs (AMD EPYC, Intel Xeon)."]}